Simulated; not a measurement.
{"formula": "LaPtI", "space_group": "P-3m1", "property": "refractive index and optical absorption", "method": {"name": "r²SCAN+rVV10 by independent particles, moved to HSE06's gap, without excitons, local fields, phonons or spin–orbit coupling", "program": "dft", "known_error": "In our tests on 54 crystals with direct gaps over 1.2 eV, it missed the refractive index measured below the gap by 3% on average, while Abbe numbers were about a quarter too high, and absorption near the edge was often only half the measured."}, "notes": ["Local fields would lower the index and the absorption most for light polarised perpendicular to its layers. In our tests on four layered semiconductors, that index less the one within the layers was 0.2 to 0.6 too high, so a large birefringence may be half the real one, and a small one many times too small or of the wrong sign. If p, d or f levels of Pt and I form a band edge, spin–orbit coupling mixes them, which can brighten a weak or forbidden transition, though not one that parity forbids, and can shrink the spread between polarisations. r²SCAN+rVV10 misplaces the f levels of La, so the transitions from or to them are unreliable.", "The onsets share the error of HSE06's gap. In our tests on nine compounds of Pd, Pt or Ir without moments, none an oxide, fluoride or chloride, HSE06 missed the measured gap by 0.3 eV on average, either way.", "Coordinates of k are in the reciprocal axes of the conventional cell.", "The remaining notes are on the crystal's structure and ground state.", "In our tests on compounds of Rh, Ir, Pd, Pt or Au with oxygen or a halogen, the gap in r²SCAN+rVV10 was typically 30 to 50% narrower than HSE06's, which may itself be too wide."], "caution": "Some of these results are doubtful; see the notes after them.", "structure": {"cell": {"a": 4.39, "c": 11.638}, "sites": [["La", "2c", 0, 0, 0.1702], ["Pt", "2d", "1/3", "2/3", 0.0387], ["I", "2d", "1/3", "2/3", 0.6447]], "relaxed_in": "r²SCAN+rVV10", "starting_structure": "a calculated one from the Alexandria database"}, "values": {"refractive_index_at_long_wavelengths": 3.49, "electronic_permittivity": 12.2, "refractive_index_at_589_nm": 2.41, "refractive_index_at_589_nm_by_polarisation": {"across c": 2.43, "along c": 2.81}, "birefringence_at_long_wavelengths": 0.911, "birefringence_at_589_nm": 0.387, "abbe_number": null, "onset_of_direct_absorption_at_1_per_μm_eV": 1.51, "onset_above_band_gap_eV": 0.15, "onset_of_direct_absorption_at_10_per_μm_eV": 1.58, "direct_absorption_at_589_nm_per_μm": 50, "efficiency_of_an_ideal_solar_cell_0.5_μm_thick_by_direct_absorption_percent": 27.8}, "ground_state": {"method": "r²SCAN+rVV10", "program": "dft", "energy_above_hull_meV_per_atom": 0, "magnetic_order": "none"}, "notes_on_the_results": {"notes": ["Every transition is moved up by 0.15 eV, which makes the least direct gap 1.51 eV, as in HSE06. The band gap in HSE06 is 1.36 eV, and without phonons nothing is absorbed between the two.", "The transition across r²SCAN+rVV10's least direct gap, at a point near k = (0, 0.33, 0.33), is weak: its Kane energy 2|p|²/m is 1.00 eV, as a mean over polarisations (1.5 across c and 0.01 along c). The first transition at that point whose mean Kane energy is 1 eV or more lies 0.35 eV higher. But absorption is strong just above that gap, so the transition across the least direct gap doesn't describe the edge.", "Some polarisation reaches 1 per μm at 1.51 eV, and at 1.64 eV all of them do, a spread of 0.13 eV. By axis, it is first reached at 1.51 eV across c and 1.64 eV along c.", "Up to 9 eV, the mean ε₂, smoothed by 0.1 eV, has peaks of 22 at 1.9 eV, 11 at 2.7 eV, 11 at 3.4 eV and 7.5 at 5.1 eV.", "Light of 589 nm lies above the direct gap, so the index there is the real part of a complex one, which we haven't tested and which can change fast with the wavelength. The mean index doesn't rise from 656 nm to 486, where it is 4.11 and 3.11, so it has no Abbe number.", "Sunlight (AM1.5G) offers 34.5 mA/cm² above the band gap of 1.36 eV, of which a film 500 nm thick on a mirror, with no reflection at its front, absorbs 28.6 by direct transitions. With only the radiative loss of a perfect absorber with that gap, a film's efficiency would be 27.8%.", "Spin–orbit coupling, which is left out, narrows the least direct gap by 0.09 eV, and may move the onsets by as much."]}, "run_times": {"this_property": ["HSE06 single point with band energies (6 atoms, 72 k-points, bands at 3 k-points): 23 s on 16 vCPUs (AMD EPYC).", "r²SCAN+rVV10 single point with independent-particle optics (6 atoms, 144 k-points, 115 bands, k·p interpolation between the k-points): 47 s on 4 vCPUs (AMD EPYC).", "r²SCAN+rVV10 single point with independent-particle optics (6 atoms, 144 k-points, 1 k-point for the optics, 45 empty bands): 20 s on 4 vCPUs (AMD EPYC).", "Together these used 11 vCPU-minutes."]}}